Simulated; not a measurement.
{"formula": "Sr2Pd6Sb", "space_group": "C2/m", "property": "Bader charges", "method": {"name": "r²SCAN, with Bader's analysis of the density", "program": "our DFT code", "known_error": "In our tests on over 100 crystals, our DFT code's and VASP's mean charges of an element differed by 0.01 e in the median, and by about 0.3 e at most, in perchlorates, where our DFT code's match a calculation with all the electrons."}, "notes": ["Sites are numbered by element in the order of the structure's list, and are given only where an element's atoms differ by 0.05 e or more.", "A Bader charge is not an oxidation state: in a salt it's usually smaller, and in an alloy it also counts how the atoms share the space.", "Our own script averages the atoms' charges, and gives any maximum of the density on a bond between two like atoms of a non-metal or metalloid to those atoms.", "Electrons between the atoms, as in an electride, count as an atom's unless the density has a maximum there.", "The values leave out spin–orbit coupling."], "structure": {"cell": {"a": 10.213, "b": 5.831, "c": 6.301, "beta": 104.89}, "sites": [["Sr", "4i", 0.3621, 0, 0.1729], ["Pd", "4i", 0.1183, 0, 0.6771], ["Pd", "8j", 0.1425, 0.2613, 0.3198], ["Sb", "2a", 0, 0, 0]], "relaxed_in": "r²SCAN", "starting_structure": "a calculated one from the Alexandria database"}, "values": {"mean_charges_e": {"Sr": 1.38, "Pd": -0.5, "Sb": 0.22}, "charges_of_unlike_sites_e": {"Pd1": -0.45, "Pd2": -0.52}, "mean_basin_volumes_Å3": {"Sr": 17.7, "Pd": 20.8, "Sb": 21.5}}, "ground_state": {"method": "r²SCAN", "program": "our DFT code", "energy_above_hull_meV_per_atom": 32, "magnetic_order": "none"}, "run_times": {"this_property": ["Our DFT code, r²SCAN single point with Bader charges (9 atoms, 540 k-points): 16 s on 16 vCPUs (AMD EPYC)."]}}